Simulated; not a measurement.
{"formula": "Mg2HfVO6", "space_group": "P1", "property": "orbital make-up of the electronic states", "method": {"name": "r²SCAN+U (U = 1 eV on V), with Löwdin's projections of the states", "program": "our DFT code", "known_error": "In our tests on eleven compounds of Cr to Ni, VASP's U, which acts on other orbitals than our DFT code's, gave the d states 1 to 9 points more of the valence edge, in one made the lowest empty state another band's, and moved the d states' centre up by up to 0.4 eV and the anion's p down by up to 0.6 in the five where those were compared, while another choice of orbitals often changes a share by 10 to 60% of itself."}, "notes": ["Our DFT code projects the states on free atoms' orbitals, made orthogonal by Löwdin's method, and our own script averages over energy, so counts and shares are approximate.", "A shell's centre is the mean energy of the middle 80% of its filled states, over all its element's atoms, and its marks are the means around their 10% and 90% points. Its count includes its share of the bonds, so a formally empty shell has one too.", "What a shell has below the lowest energy that is counted, as in the 2s bands of N, O and F, is left out, so its count can be short.", "Energies are from the valence-band top, and states are counted down to −12 eV. A shell may have gaps between its marks, so its centre is a mean and needn't be a level. Weight in a distant band can pull a mark far out, and the centre too.", "The U lowers the filled states of the shell that it acts on and raises the empty ones, so these figures depend on its size.", "The shares of the highest filled and the lowest empty state are means over any states that are degenerate with them. Those within 0.3 eV can differ, since a flatter band nearby can outweigh that state.", "The rest of the states lies in shells that aren't named, such as most elements' outer s, or in no orbital, as between the atoms. Most metals' empty p shells aren't projected on, so their neighbours' counts and shares take in part of that weight.", "These states are calculated without spin–orbit coupling, which would split Hf 5d.", "The remaining notes are on the crystal's structure and ground state.", "r²SCAN+U can choose the wrong magnetic order, or give one to a crystal that really has none.", "A U can give moments to a compound with one d electron that really has none, as it does the metal SrVO₃, and VO₂, whose ions really pair."], "caution": "The crystal's structure or ground state is in some doubt; see the notes after the results.", "values": {"filled_shells": {"Hf 5d": {"electrons_per_atom": 1.8, "centre_eV": -4.59, "lower_mark_eV": -5.9, "upper_mark_eV": -2.6}, "V 3d": {"electrons_per_atom": 2.9, "centre_eV": -3.62, "lower_mark_eV": -5.8, "upper_mark_eV": -0.1}, "O 2p": {"electrons_per_atom": 5.1, "centre_eV": -3.58, "lower_mark_eV": -5.6, "upper_mark_eV": -2.0}}, "shares_within_0.3_eV_of_the_valence_band_top_percent": {"V 3d": 65, "O 2p": 30, "Hf 5d": 1, "the rest": 3}, "shares_within_0.3_eV_of_the_conduction_band_bottom_percent": {"V 3d": 77, "O 2p": 18, "Hf 5d": 2, "the rest": 3}, "shares_of_the_highest_filled_state_percent": {"V 3d": 63, "O 2p": 34, "Hf 5d": 1, "the rest": 3}, "shares_of_the_lowest_empty_state_percent": {"V 3d": 79, "O 2p": 14, "Hf 5d": 3, "the rest": 4}, "other_spins_edge_below_the_valence_band_top_eV": 1.67, "other_spins_edge_above_the_conduction_band_bottom_eV": 0.75, "top_and_bottom_have_opposite_spins": false}, "structure": {"cell": {"a": 5.127, "b": 5.143, "c": 5.49, "alpha": 62.16, "beta": 62.52, "gamma": 60.53}, "sites": [["Mg", "1a", 0, 0, 0], ["Mg", "1a", 0.4958, 0.5109, 0.498], ["Hf", "1a", 0.7915, 0.789, 0.6364], ["V", "1a", 0.2925, 0.3032, 0.1247], ["O", "1a", 0.0861, 0.4031, 0.833], ["O", "1a", 0.176, 0.9311, 0.3206], ["O", "1a", 0.3931, 0.6885, 0.8268], ["O", "1a", 0.5478, 0.2038, 0.3158], ["O", "1a", 0.6733, 0.0951, 0.8295], ["O", "1a", 0.9113, 0.5807, 0.3161]], "relaxed_in": "r²SCAN+U (U = 1 eV on V)", "starting_structure": "a calculated one from the Alexandria database"}, "ground_state": {"method": "r²SCAN+U", "program": "our DFT code", "energy_above_hull_meV_per_atom": 66, "magnetic_order": "ferromagnetic", "kind_of_order_is_decided_in_this_method": false}, "notes_on_the_results": {"notes": ["The remaining notes are on the crystal's structure and ground state.", "The magnetic order is undecided, since the lowest states are too close to rank with confidence.", "The gap depends on the order: in r²SCAN+U and on the same k-points, another state, with opposed spins and no net moment, has a gap that is 0.13 eV wider.", "The electrons with a U may settle in several states, and this is the lowest that a search found in this cell."]}, "run_times": {"this_property": ["Our DFT code, r²SCAN+U single point with density of states (10 atoms, 6×6×6 k-mesh, 2,028-point k-mesh for the density of states, spin-polarised): 2.3 min on 16 vCPUs (AMD EPYC)."]}}